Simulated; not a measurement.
{"material": "amorphous In₅₀Zn₅₀ oxide", "nominal_atomic_percent": {"In": 22.22, "O": 55.56, "Zn": 22.22}, "how_its_cells_were_made": "The learned potential PET-MAD-S 1.6 cooled 6 melts of about 99 atoms (starting temperature 2900 to 3400 K) at 63 to 75 K/ps, with its pressure corrected to DFT's, to 45% of their starting temperature, and then to 300 K in a few ps. VASP, in r²SCAN+rVV10 without spin, then relaxed each glass's atoms and volume at 0 K. Springs kept the hot anions from pairing. So fast a quench leaves more disorder than a real glass has, and the composition may really crystallise or unmix.", "cell": "Number 5 of 6. One cell's values scatter about the glass's.", "atoms_in_the_cell": {"In": 22, "O": 55, "Zn": 22}, "structure": {"method": "A learned potential's quench, last relaxed in r²SCAN+rVV10 by our DFT code.", "cubic_cell_side_angstrom": 10.77, "positions_angstrom": {"In": [[0.57, 10.71, 6.69], [3.59, 0.97, 8.49], [4.99, 0.32, 5.44], [9.87, 7.39, 6.84], [7.63, 0.41, 2.8], [4.4, 6.2, 4.72], [5.51, 4.06, 7.19], [4.77, 9.0, 2.75], [8.35, 1.71, 5.97], [10.23, 2.42, 3.11], [0.85, 8.35, 9.44], [6.02, 9.18, 10.33], [9.61, 5.55, 2.09], [2.12, 4.18, 2.11], [10.01, 8.36, 3.87], [2.15, 7.38, 1.86], [2.2, 0.12, 3.54], [3.98, 6.55, 10.03], [8.86, 4.05, 7.89], [7.71, 5.03, 4.74], [7.71, 9.74, 7.25], [10.53, 10.36, 1.05]], "O": [[9.2, 5.5, 6.39], [5.59, 9.27, 4.67], [3.72, 10.28, 6.99], [3.91, 3.22, 2.26], [7.04, 5.05, 8.52], [0.32, 6.97, 5.1], [5.59, 7.07, 3.17], [3.15, 5.83, 3.01], [8.33, 2.43, 9.13], [8.36, 4.64, 0.67], [6.02, 1.3, 3.82], [0.09, 7.2, 2.19], [8.59, 8.67, 5.51], [3.31, 7.22, 6.14], [5.33, 7.83, 8.76], [8.35, 6.89, 3.36], [5.12, 2.37, 8.34], [5.89, 2.37, 0.33], [10.46, 1.25, 10.53], [5.2, 5.18, 0.25], [6.45, 4.33, 3.12], [0.58, 8.77, 7.42], [1.67, 4.48, 6.46], [10.36, 6.65, 9.36], [0.07, 3.75, 9.14], [3.19, 1.36, 4.92], [3.03, 2.26, 10.28], [7.29, 10.49, 9.29], [9.09, 9.56, 2.37], [3.72, 0.05, 2.06], [4.1, 8.1, 0.8], [8.56, 1.99, 1.72], [7.29, 7.47, 0.16], [7.26, 3.5, 6.17], [10.03, 2.92, 6.4], [1.55, 1.29, 7.95], [2.57, 7.4, 8.74], [6.29, 6.3, 5.82], [4.41, 4.11, 5.33], [9.09, 1.03, 4.22], [9.39, 0.27, 7.29], [0.8, 9.86, 4.83], [4.42, 10.52, 9.94], [6.68, 0.58, 6.6], [9.43, 4.31, 3.78], [4.06, 4.99, 8.45], [9.86, 9.44, 10.03], [0.75, 0.92, 2.33], [1.47, 9.11, 0.56], [2.23, 5.75, 0.4], [6.48, 9.7, 1.67], [8.16, 7.9, 8.04], [0.19, 4.01, 1.26], [2.73, 8.71, 3.44], [1.19, 3.47, 3.9]], "Zn": [[7.03, 5.55, 10.4], [4.3, 1.65, 1.17], [5.13, 2.98, 3.79], [4.52, 3.57, 10.01], [3.87, 8.5, 7.6], [6.59, 1.58, 9.43], [6.95, 7.89, 4.69], [0.61, 5.23, 10.24], [6.6, 6.78, 7.72], [2.6, 5.84, 7.42], [7.63, 8.08, 1.97], [0.86, 3.06, 7.46], [7.07, 3.29, 1.57], [5.07, 5.43, 2.14], [1.19, 2.23, 10.02], [9.21, 0.51, 9.24], [0.06, 4.8, 5.23], [1.89, 8.14, 5.2], [3.17, 9.89, 0.4], [9.35, 2.94, 0.04], [2.63, 3.23, 5.17], [8.85, 7.78, 9.89]]}}, "density": {"method": "The volume that VASP's r²SCAN+rVV10 gave after the learned potential's quench.", "known_error": "It was 4% from the measured density (root mean square) in 45 oxide glasses and dense films.", "g_per_cm3": 6.44}, "thermal_conductivity": {"method": "Calculated by the harmonic theory of Allen and Feldman, in r²SCAN+rVV10 without spin, by our plane-wave PAW DFT code. That relaxed the cell's atoms again at its volume, to 0.003 eV/Å, and found its force constants by perturbation theory, at 500 eV and Γ. They were interpolated to 4×4×4 wavevectors, with the long-ranged forces of the Born charges. A mode's diffusivity sums its couplings to the others by the heat flux, and we gave that sum's delta function a Gaussian's standard deviation of 0.95 meV, which is four spacings of the lower half of the modes. The modes have Bose–Einstein statistics, and the structure is frozen at every temperature. Anharmonicity, the long free paths of sound waves, any electrons' heat and a film's interfaces are left out.", "known_error": "It usually reads low, and it failed its check on films. For about 55 bulk oxide glasses at room temperature, it gave a median 0.8 of the measured value, and 0.65 to 1.1 for eight in ten. About a quarter of those were measured as diffusivities, which we multiplied by our own heat capacities. For 19 oxide and nitride films the median was 0.8 too, but that range was 0.5 to 1.6, and it predicted the changes between one laboratory's films no better than assuming none. In–Zn and In–Ga–Zn oxides read 0.45 to 0.75, and no oxide of Hf or Zr could be checked. Other temperatures are nearly unchecked, and the cold values can be much lower still, as Si₃N₄'s was at 100 K.", "at_300_k_w_per_m_k": 0.825, "along_x_y_and_z_at_300_k_w_per_m_k": [0.842, 0.83, 0.804], "by_temperature_w_per_m_k": {"100 K": 0.487, "150 K": 0.628, "200 K": 0.721, "250 K": 0.783, "300 K": 0.825, "400 K": 0.875, "500 K": 0.901, "600 K": 0.917}}, "dielectric_response": {"method": "Perturbation theory in r²SCAN+rVV10 by our DFT code, on a shifted 2×2×2 mesh, with the ions' part from the harmonic modes at Γ. One soft mode can dominate that part in a cell.", "known_error": "These weren't themselves checked against measurements. In 356 oxide cells both constants were a median 2% above those of a method in VASP, whose static constant erred by about 25% against measured oxides. That one was 1.6 to 1.8 times too high for five of nine films with much La or Zr, and only 0.4 to 0.6 of the four highest measured constants, those of Nb₂O₅, SrTa₂O₆, LaLuO₃ and a bismuth borate.", "electronic_dielectric_constant": 4.58, "static_dielectric_constant": 15.0, "mean_born_charges_e": {"In": 3.2, "O": -2.14, "Zn": 2.14}}, "run_times": ["r²SCAN+rVV10 relaxation, perturbation theory with a field and Allen–Feldman sums in our DFT code (99 atoms): 714 s on 16 vCPUs (AMD EPYC)."]}